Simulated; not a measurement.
{"property": "binding of a point defect to a dislocation", "host": "GaAs", "host_structure": "zinc-blende", "dislocation": "perfect screw dislocation", "burgers_vector": "1/2⟨110⟩, 4.01 Å long", "line": "⟨110⟩", "form": "glide set, reconstructed with a double period, which in r²SCAN lies 0.04 eV/Å above the lowest form found", "defect": "B in place of Ga", "series": ["Substitutes for Ga, and its vacancy, at the perfect screw dislocation (glide set) in GaAs, by defect", "B in place of Ga at the dislocations of GaAs, by dislocation"], "definition": "The defect's energy in the perfect crystal less that at its best place found at the core, each over the same cell without it, so that a positive value means attraction. The defect is defined by the atoms added and removed, and may take any shape. The main value has the Fermi level at the middle of each method's own gap, and on each side the charge that HSE06 makes stable there, among those found. The cores' own bands keep their filling.", "cell": "A periodic cell of 576 atoms, 16.0 Å long along the line, has two straight dislocations of opposite sign. Each lies 20 Å from the nearest other, and the cell was strained to cancel its mean stress, except along the line. They were begun undissociated, and the cell is too small for widely split partials. One dislocation takes the defect.", "method": "Plane-wave PAW DFT in our DFT code, at 0 K, with no vibrations or spin–orbit coupling. Every run has a cutoff of 330 eV (the middle of its fade, and below the program's default for many elements), with our DFT code's larger frozen core for As, and Gaussian smearing of 0.01 eV. r²SCAN relaxed the structures, at its own lattice. The values in HSE06 and a dielectric-dependent r²SCAN hybrid (8.6% exact exchange, which is 1/ε∞ in r²SCAN) are single points on those. Each supercell's energy follows our DFT code's search for lower electronic states, magnetic ones included. The reference is a perfect supercell of 576 atoms with the same length along the line. Forces are under 0.02 eV/Å, at the k-point (¼, ¼, ¼). Charged cells have Kumagai and Oba's correction, with r²SCAN's static permittivity (a mean of 13.7), and the two cells are aligned by the potential at the atoms farthest from the cores. A charge counts only where our own test finds its carriers bound to the defect, and not spread through the cell or along a core. A carrier that only a hybrid's own relaxation would trap is missed.", "search": "At the core the learned potential PET-MAD made 63 relaxations, from unlike sites and from random leaps. At each charge of the main search another learned potential relaxed 42 starts. DFT relaxed 29 structures: the lowest of those and some sites picked for their strain or bonding, and at other charges its own lowest and some with a bond opened. The perfect crystal was searched likewise, with 3 in DFT.", "known_errors": "This kind of calculation missed its small check against measurements. In Si, r²SCAN binds neutral O 44% and neutral B 90% more strongly than measured, and neutral Au 53% more weakly, though measurements average over sites. A weaker check of sites, mostly against images of nitride alloys, passed with 9 of 10: in eight cases in GaN, AlN and diamond (four from one experiment) r²SCAN puts the solute on the observed side of the core, as its size alone would, and in GaN it picks the dislocation that gathers more Al, but not the one that gathers more Mg. Binding energies in other hosts, and the charge levels, are unchecked. In 15 repeats, a cell with 1.8 times the atoms changed r²SCAN's binding by 0.025 eV (3%) on average, and by up to 0.08 eV (20%) for a charged dopant in GaAs. In 5, a longer line changed it by 0.016 eV (1%) on average. In 29 random cases, two searches from different seeds, one twice as wide and neither with exchanges of atoms, gave main values within 0.05 eV in 25. For a vacancy and an interstitial in SiC they differed by 0.6 and 0.7 eV (19 and 66%). In 6 cases the energy at some charge differed by over 0.1 eV, so the other charges and the levels are less sure. On 67 bindings in 14 semiconductors, r²SCAN in VASP differed by 0.024 eV (2%) on average, and at most by 0.18 eV (43%), for Cu in InP. That leaves out five in which VASP ended in another spin state, and those in which it gave no value. In 58 tests of r²SCAN, PBEsol and RPBE on small cells, these settings gave forces within 0.5% of those at 600 eV with the default cores.", "charge": {"at_the_core": 0, "in_the_perfect_crystal": 0}, "binding_energy_eV": {"r²SCAN": 0.13, "HSE06": 0.13, "dielectric-dependent r²SCAN hybrid": 0.14}, "agreement": "All find attraction. They span 0.01 eV, or 8% of their mean size.", "by_charge": {"+2": {"r²SCAN at the core": "3 As at 2.03–2.06 Å, 0.0 μB", "r²SCAN in the perfect crystal": "leaves holes in a band"}, "+1": {"r²SCAN at the core": "3 As at 1.99–2.06 Å, 1.0 μB", "r²SCAN in the perfect crystal": "not calculated"}, "0": {"r²SCAN at the core": "4 As at 2.12–2.20 Å, 0.0 μB", "r²SCAN in the perfect crystal": "4 As at 2.17 Å, 0.0 μB", "binding_eV": {"r²SCAN": 0.13, "HSE06": 0.13}}, "−1": {"r²SCAN at the core": "3 As + 1 Ga at 2.10–2.29 Å, 1.0 μB", "r²SCAN in the perfect crystal": "not calculated"}, "−2": {"r²SCAN at the core": "3 As + 1 Ga at 2.09–2.17 Å, 0.0 μB", "r²SCAN in the perfect crystal": "leaves electrons in a band"}}, "charge_levels": {"about": "Transitions between the charges that count, in eV above the perfect crystal's valence edge, so with no shallow, hydrogen-like ones. HSE06 has only the charges that r²SCAN makes stable in or near its gap, at the core or in the crystal. The core's are given only within the window in which the clean core stays neutral, as judged by the clean array's bands and by opening a bond to trap two carriers. Here it's narrowed by a deeper trap, which separate runs found by relaxing a guest's charged form without the guest.", "r²SCAN": {"crystal's_gap": 0.96, "in_the_perfect_crystal": "none found", "window": [0.14, 0.79], "at_the_core": {"0/−1": 0.73}, "binding_eV_with_the_Fermi_level_at_the_window's_ends": [0.13, 0.2]}, "HSE06": {"crystal's_gap": 1.36, "in_the_perfect_crystal": "none found", "window": [0.17, 1.1], "at_the_core": {"+2/0": 0.25, "0/−2": 1.02}, "binding_eV_with_the_Fermi_level_at_the_window's_ends": [0.28, 0.28]}}, "by_place": {"about": "r²SCAN's binding at each unlike place that it relaxed, with the charge 0 there and in the perfect crystal.", "columns": ["x from the core's middle (Å)", "y", "the clean site's volume (% over the crystal's)", "nearest atoms", "binding (eV)"], "rows": [[-4.4, 0.6, -3.1, "4 As at 2.12–2.20 Å", 0.13], [-2.1, 4.0, -2.9, "4 As at 2.12–2.20 Å", 0.12], [-1.2, 0.8, 5.3, "3 As at 1.97–2.06 Å", 0.1], [2.8, 0.5, -0.4, "4 As at 2.10–2.27 Å", 0.06], [9.8, -9.3, 0.2, "4 As at 2.17–2.18 Å", -0.02, "between the dislocations"], [-1.1, 0.8, 5.5, "3 As + 1 Ga at 2.10–2.44 Å", -0.05], [-1.1, 0.7, 5.3, "3 As + 1 Ga at 2.10–2.44 Å", -0.05], [0.6, -2.8, 5.7, "4 As at 2.18–2.23 Å", -0.41]]}, "structures_in_r²SCAN": {"about": "Of the main states. Atoms are given in Å from the guest, with z along the line, and at the core y normal to {111}. The crystal's nearest neighbours are 2.45 Å apart. A Löwdin charge depends on its basis, and suits only a comparison of the two places.", "clean_core": {"period_ang": 8.02, "in_8.02_ang_of_line": {"rings_of_3_4_5_or_7_atoms": {"5": 4, "7": 8}, "atoms_without_their_four_usual_neighbours": {"As bonded to 1 As and 3 Ga": 2, "Ga bonded to 3 As and 1 Ga": 2}}, "shortest_and_longest_bonds_ang": {"Ga–As": [2.39, 2.62], "As–As": [2.59, 2.59], "Ga–Ga": [2.61, 2.61]}, "least_and_greatest_bond_angle_deg": [91, 127]}, "at_the_core": {"ang_from_the_core's_middle": 4.5, "clean_site's_Voronoi_volume_percent_over_the_crystal's": -3.1, "clean_site's_neighbours": {"As": 4}, "electron's_potential_energy_at_the_clean_site_over_the_far_atoms'_eV": 0.14, "nearest_atoms": "4 As at 2.12–2.20 Å", "ang_off_its_site": 0.04, "host_atoms_that_moved_over_0.3_bonds": 0, "Lowdin_charge_e": -0.38, "moment_added_to_the_cell_muB": 0.0, "atoms": ["B 0.00 0.00 0.00", "As 1.04 -0.74 -1.69", "As -1.99 -0.73 0.10", "As 0.04 2.19 -0.24", "As 1.14 -0.67 1.76", "Ga 3.38 0.17 1.04", "Ga 3.35 0.11 -1.53", "Ga 1.38 -3.20 -1.36", "Ga -1.10 3.21 1.70", "Ga -3.30 0.00 -1.90", "Ga -2.06 -3.21 0.45", "Ga -3.28 0.00 2.06", "Ga 0.13 0.04 3.92", "Ga 0.13 0.04 -3.94", "Ga -1.10 3.20 -2.23", "Ga 2.30 3.30 -0.55", "Ga 1.33 -3.14 2.50"]}, "in_the_perfect_crystal": {"nearest_atoms": "4 As at 2.17 Å", "ang_off_its_site": 0.0, "host_atoms_that_moved_over_0.3_bonds": 0, "Lowdin_charge_e": -0.37, "moment_added_to_the_cell_muB": 0.0, "relaxation_volume_from_the_cell's_pressure_ang3": -21.4, "atoms": ["B 0.00 0.00 0.00", "As 0.00 2.17 0.00", "As -2.04 -0.72 0.00", "As 1.02 -0.72 1.78", "As 1.02 -0.72 -1.78", "Ga -1.13 3.19 1.97", "Ga -1.13 3.19 -1.97", "Ga -3.39 0.00 1.97", "Ga -3.39 0.00 -1.97", "Ga 2.27 3.19 0.00", "Ga -2.25 -3.21 0.00", "Ga 1.13 -3.21 1.95", "Ga 1.13 -3.21 -1.95", "Ga 3.40 0.01 1.95", "Ga 3.40 0.01 -1.95", "Ga -0.01 0.00 3.93", "Ga -0.01 0.00 -3.93"]}}, "run_times": ["r²SCAN relaxation of the host alone in the dipole's cell, with a search for lower electronic states, in our DFT code (576 atoms): 50 s on one H100.", "a search of a defect's sites and shapes, with the learned potential PET-MAD, 2 runs (576 atoms): 163 to 271 s each on 16 vCPUs (AMD EPYC, Intel Xeon).", "r²SCAN relaxation of the defect in the dipole's cell, with a search for lower electronic states, in our DFT code, 29 runs (576 atoms): 47 to 124 s each on one H100.", "relaxations with a learned potential, and not DFT, 8 runs (576 atoms): 3 to 8 s each on one shared H100.", "r²SCAN relaxation of the host after the guest has left, in the dipole's cell, with a search for lower electronic states, in our DFT code, 3 runs (576 atoms): 56 to 65 s each on one H100.", "HSE06 single point of the defect in the dipole's cell, with a search for lower electronic states, in our DFT code, 4 runs (576 atoms): 97 to 102 s each on one H100.", "HSE06 single point of the host alone in the dipole's cell, with a search for lower electronic states, in our DFT code (576 atoms): 85 s on one H200.", "r²SCAN relaxation of carriers that the clean core traps, in the dipole's cell, with a search for lower electronic states, in our DFT code, 3 runs (576 atoms): 52 to 392 s each on one H200.", "HSE06 single point of carriers that the clean core traps, in the dipole's cell, with a search for lower electronic states, in our DFT code, 2 runs (576 atoms): 87 to 94 s each on one H200.", "r²SCAN relaxation of carriers that the clean core traps, in the dipole's cell, with a search for lower electronic states, in our DFT code (576 atoms): 57 s on one H100.", "dielectric-dependent r²SCAN hybrid single point of the defect in the dipole's cell, with a search for lower electronic states, in our DFT code (576 atoms): 127 s on one H100.", "dielectric-dependent r²SCAN hybrid single point of the host alone in the dipole's cell, with a search for lower electronic states, in our DFT code (576 atoms): 117 s on one H200.", "r²SCAN relaxation of the host alone in the perfect supercell, with a search for lower electronic states, in our DFT code (576 atoms): 41 s on one H100.", "r²SCAN relaxation of the defect in the perfect supercell, with a search for lower electronic states, in our DFT code, 3 runs (576 atoms): 44 to 61 s each on one H100.", "HSE06 single point of the defect in the perfect supercell, with a search for lower electronic states, in our DFT code (576 atoms): 99 s on one H100.", "HSE06 single point of the host alone in the perfect supercell, with a search for lower electronic states, in our DFT code (576 atoms): 87 s on one H200.", "dielectric-dependent r²SCAN hybrid single point of the defect in the perfect supercell, with a search for lower electronic states, in our DFT code (576 atoms): 127 s on one H100.", "dielectric-dependent r²SCAN hybrid single point of the host alone in the perfect supercell, with a search for lower electronic states, in our DFT code (576 atoms): 114 s on one H200."]}